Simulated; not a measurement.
{"formula": "Au3Ga2Bi", "space_group": "Pmmn", "property": "Bader charges", "method": {"name": "r²SCAN, with Bader's analysis of the density", "program": "our DFT code", "known_error": "In our tests on over 100 crystals, our DFT code's and VASP's mean charges of an element differed by 0.01 e in the median, and by about 0.3 e at most, in perchlorates, where our DFT code's match a calculation with all the electrons."}, "notes": ["Sites are numbered by element in the order of the structure's list, and are given only where an element's atoms differ by 0.05 e or more.", "A Bader charge is not an oxidation state: in a salt it's usually smaller, and in an alloy it also counts how the atoms share the space.", "Our own script averages the atoms' charges, and gives any maximum of the density on a bond between two like atoms of a non-metal or metalloid to those atoms.", "Electrons between the atoms, as in an electride, count as an atom's unless the density has a maximum there.", "The values leave out spin–orbit coupling."], "structure": {"origin_choice": 2, "cell": {"a": 3.758, "b": 12.852, "c": 5.148}, "sites": [["Au", "2a", 0.25, 0.25, 0.1698], ["Au", "4e", 0.25, 0.0708, 0.8251], ["Ga", "4e", 0.25, 0.0595, 0.332], ["Bi", "2b", 0.25, 0.75, 0.3289]], "relaxed_in": "r²SCAN", "starting_structure": "a calculated one from the Alexandria database"}, "values": {"mean_charges_e": {"Au": -0.64, "Ga": 0.65, "Bi": 0.6}, "charges_of_unlike_sites_e": {"Au1": -0.56, "Au2": -0.67}, "mean_basin_volumes_Å3": {"Au": 23.5, "Ga": 14.5, "Bi": 24.8}}, "ground_state": {"method": "r²SCAN", "program": "our DFT code", "energy_above_hull_meV_per_atom": 39, "magnetic_order": "none"}, "run_times": {"this_property": ["Our DFT code, r²SCAN single point with Bader charges (12 atoms, 360 k-points): 14 s on 16 vCPUs (AMD EPYC)."]}}